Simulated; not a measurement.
{"material": "amorphous Si₅₆Al₂₄B₂₀ oxynitride with 49% N", "family": "silicate glasses and oxynitrides", "design": {"base": "Si", "second": "Al", "second_percent": 24, "third": "B", "third_percent": 20, "fourth": null, "fourth_percent": 0, "nitrogen": 49}, "nominal_atomic_percent": {"Al": 9.88, "B": 8.23, "N": 28.83, "O": 30.01, "Si": 23.05}, "method": "One cell of this glass, which learned potentials quenched from the melt and DFT then relaxed. One cell's values scatter about the glass's. Springs kept the hot anions from pairing. So fast a quench leaves more disorder than a real glass has, and the composition may really crystallise or unmix. VASP then calculated the cells in r²SCAN+rVV10 at one k-point, without spin. A learned potential proposes how the ions follow a strain or a field, and directions in which it slides are pinned. That can leave one cell's modulus a fifth too high. The moduli are Voigt's averages, an upper bound. Neighbours are counted within 1.32 times the cation's usual distance to its three nearest anions, and their means are over the cations. The mean bond length averages each kind of bond's median. The formation energy is from the elements' crystals and molecules, with no correction. The electrons' responses are plain r²SCAN's. The spectrum is of independent electrons on a finer mesh, with the empty bands raised by HSE06's shift. Tauc's line is fitted where α is 30,000 to 200,000 per cm, and no gap is given where it ends well below the cells' lowest transitions. The index is at 633 nm, from ε∞ in a finite field, with that spectrum's dispersion.", "check_against_measurements": {"summary": "Against measurements on dense films and bulk glasses of oxides and oxynitrides, this method's mean error, and its root-mean-square error in a change, were: density 1% low and 5% (45 cases); Young's modulus 18% low and 21% (29 cases); index 1% high and 3% (34 cases); dielectric constant κ 3% low and 37% (76 cases); Tauc gap 13% low and 23% (31 cases, and 1 with no value). Over amorphous materials of all sorts, they were 1% high and 2% for 50 bond lengths, and 1% high and 13% for 53 coordination numbers. No formation energy or thermal conductivity was compared.", "properties": {"density": {"bar": "met", "least_change_taken_as_resolved": "12%"}, "Young's modulus": {"bar": "missed, with an error in a change of 21% (23% among films), against a bar of 11% and 64% for predicting no change", "least_change_taken_as_resolved": "26%"}, "refractive index": {"bar": "missed, with an error in a change of 4.1% among films, against a bar of 3.5% and 19% for predicting no change", "least_change_taken_as_resolved": "7%"}, "dielectric constant κ": {"bar": "missed, with an error in a change of 37% (45% among films), against a bar of 15% and 90% for predicting no change", "least_change_taken_as_resolved": "45%"}, "Tauc gap": {"bar": "missed, with an error in a change of 23%, against a bar of 9% and 39% for predicting no change", "least_change_taken_as_resolved": "26%"}, "mean bond length": {"bar": "missed, with an error in a change of 2.7% among films, against a bar of 2% and 22% for predicting no change", "least_change_taken_as_resolved": "4%"}, "mean coordination number": {"bar": "missed, with an error in a change of 13% (15% among films), against a bar of 10% and 69% for predicting no change", "least_change_taken_as_resolved": "17%"}}}, "caution": "Some of these results are doubtful; see the notes after them.", "atoms_in_the_cell": {"Al": 9, "B": 8, "N": 29, "O": 30, "Si": 24}, "density_g_per_cm3": 2.615, "youngs_modulus_gpa": 144.386, "mean_coordination": 3.829, "mean_bond_length_angstrom": 1.688, "formation_energy_ev_per_atom": -1.906, "static_dielectric_constant": 6.104, "refractive_index": 1.751, "tauc_gap_ev": 5.059, "bulk_modulus_gpa": 99.878, "shear_modulus_gpa": 57.339, "electronic_dielectric_constant": 3.001, "hse06_gap_between_levels_at_gamma_ev": 4.411, "failures": [], "structure_from_the_learned_potential": {"cubic_cell_side_angstrom": 10.626, "positions_angstrom": {"Al": [[1.266, 8.609, 5.033], [5.569, 5.176, 7.372], [3.854, 7.827, 10.008], [9.762, 3.316, 6.382], [5.916, 5.294, 0.122], [5.449, 2.396, 1.638], [8.701, 4.291, 3.929], [8.04, 5.446, 7.675], [3.08, 6.167, 1.291]], "B": [[6.973, 7.91, 3.776], [3.829, 4.365, 3.096], [5.807, 0.632, 5.38], [3.421, 5.28, 8.962], [9.391, 7.361, 4.13], [6.379, 9.407, 9.945], [7.126, 6.309, 5.087], [4.597, 9.69, 8.272]], "N": [[1.516, 5.367, 6.545], [3.939, 5.865, 10.253], [7.06, 6.463, 1.133], [8.025, 7.455, 4.58], [5.739, 3.521, 6.571], [1.722, 10.304, 6.216], [7.054, 1.064, 6.025], [6.739, 4.986, 8.994], [6.824, 8.799, 2.614], [9.53, 6.202, 10.572], [9.545, 7.153, 2.693], [4.389, 3.017, 3.076], [3.388, 9.049, 8.756], [5.705, 10.278, 9.055], [9.036, 4.509, 2.117], [10.491, 7.412, 5.102], [1.405, 1.76, 4.295], [3.974, 5.915, 7.774], [0.716, 2.592, 6.93], [7.661, 9.155, 10.579], [1.471, 8.516, 3.141], [4.388, 1.567, 0.252], [4.231, 5.668, 2.605], [2.465, 7.901, 6.242], [10.218, 2.065, 1.599], [8.278, 3.475, 7.516], [1.279, 6.316, 1.467], [9.667, 6.148, 7.598], [8.536, 2.739, 4.984]], "O": [[2.498, 4.242, 3.597], [9.743, 8.473, 8.938], [4.278, 1.751, 8.16], [8.713, 3.274, 10.259], [10.424, 8.662, 0.799], [9.958, 0.643, 5.7], [8.328, 0.154, 3.701], [0.542, 0.01, 2.129], [6.605, 2.122, 9.289], [5.937, 7.128, 4.362], [6.852, 6.159, 6.541], [6.089, 3.767, 0.844], [4.009, 8.288, 3.502], [9.733, 0.184, 10.217], [1.66, 0.782, 10.58], [0.483, 4.053, 0.192], [7.286, 5.098, 4.461], [3.235, 7.981, 1.059], [3.321, 10.371, 1.92], [9.879, 4.798, 5.328], [4.63, 1.307, 5.551], [5.532, 8.401, 10.591], [6.446, 0.998, 2.071], [1.037, 6.459, 9.378], [3.903, 5.988, 5.182], [5.84, 10.358, 4.365], [2.224, 2.028, 2.05], [3.12, 3.219, 6.315], [2.549, 4.197, 8.755], [4.491, 9.814, 6.911]], "Si": [[7.538, 3.416, 9.174], [4.465, 2.432, 6.695], [10.094, 6.893, 9.041], [9.361, 9.233, 10.318], [6.839, 8.105, 1.076], [8.515, 1.006, 5.051], [2.952, 8.884, 2.427], [0.918, 1.14, 5.921], [0.419, 7.701, 2.055], [0.174, 0.703, 0.655], [0.711, 1.483, 2.768], [2.776, 2.636, 3.573], [2.983, 0.975, 0.894], [6.829, 10.464, 3.078], [0.551, 5.662, 0.132], [2.873, 9.31, 7.043], [2.944, 6.328, 6.465], [1.902, 3.821, 7.228], [9.703, 3.515, 0.903], [7.222, 2.792, 6.269], [10.613, 6.074, 6.133], [4.409, 6.762, 3.872], [8.703, 6.089, 1.494], [5.221, 1.305, 9.416]]}}, "structure_relaxed_by_dft": {"cubic_cell_side_angstrom": 10.627, "positions_angstrom": {"Al": [[1.267, 8.611, 5.034], [5.567, 5.183, 7.361], [3.853, 7.83, 10.013], [9.754, 3.312, 6.389], [5.913, 5.301, 0.112], [5.454, 2.4, 1.643], [8.717, 4.289, 3.938], [8.038, 5.446, 7.674], [3.076, 6.168, 1.298]], "B": [[6.974, 7.93, 3.772], [3.838, 4.364, 3.116], [5.797, 0.616, 5.391], [3.414, 5.277, 8.968], [9.388, 7.378, 4.134], [6.385, 9.422, 9.942], [7.14, 6.332, 5.083], [4.603, 9.7, 8.274]], "N": [[1.514, 5.367, 6.549], [3.933, 5.864, 10.26], [7.052, 6.457, 1.132], [8.027, 7.497, 4.591], [5.732, 3.525, 6.565], [1.722, 10.291, 6.214], [7.046, 1.059, 6.028], [6.731, 4.991, 8.989], [6.82, 8.802, 2.602], [9.528, 6.203, 10.573], [9.542, 7.15, 2.697], [4.409, 3.017, 3.099], [3.394, 9.045, 8.748], [5.706, 10.293, 9.061], [9.045, 4.508, 2.124], [10.496, 7.407, 5.101], [1.417, 1.751, 4.3], [3.969, 5.909, 7.781], [0.705, 2.585, 6.934], [7.665, 9.153, 10.572], [1.468, 8.518, 3.142], [4.387, 1.58, 0.249], [4.231, 5.663, 2.608], [2.478, 7.896, 6.232], [10.228, 2.066, 1.6], [8.274, 3.484, 7.522], [1.275, 6.312, 1.471], [9.669, 6.142, 7.601], [8.533, 2.734, 4.993]], "O": [[2.494, 4.234, 3.617], [9.75, 8.474, 8.939], [4.273, 1.756, 8.153], [8.712, 3.275, 10.265], [10.421, 8.667, 0.804], [9.963, 0.639, 5.678], [8.321, 0.155, 3.7], [0.542, 0.009, 2.138], [6.608, 2.127, 9.28], [5.944, 7.126, 4.35], [6.853, 6.168, 6.542], [6.077, 3.771, 0.832], [4.011, 8.283, 3.498], [9.738, 0.191, 10.211], [1.663, 0.765, 10.585], [0.479, 4.051, 0.18], [7.312, 5.117, 4.459], [3.227, 7.985, 1.059], [3.327, 10.378, 1.934], [9.88, 4.794, 5.336], [4.621, 1.313, 5.535], [5.533, 8.39, 10.575], [6.443, 0.999, 2.067], [1.042, 6.466, 9.381], [3.927, 5.976, 5.193], [5.838, 10.343, 4.369], [2.241, 2.031, 2.055], [3.108, 3.218, 6.307], [2.543, 4.19, 8.754], [4.505, 9.823, 6.902]], "Si": [[7.535, 3.425, 9.181], [4.457, 2.435, 6.684], [10.094, 6.889, 9.043], [9.365, 9.239, 10.317], [6.834, 8.1, 1.065], [8.507, 0.998, 5.056], [2.95, 8.886, 2.429], [0.92, 1.13, 5.93], [0.416, 7.701, 2.059], [0.173, 0.703, 0.657], [0.724, 1.486, 2.77], [2.792, 2.629, 3.59], [2.988, 0.975, 0.894], [6.821, 10.461, 3.075], [0.548, 5.661, 0.134], [2.884, 9.304, 7.033], [2.949, 6.32, 6.464], [1.892, 3.815, 7.228], [9.704, 3.512, 0.909], [7.214, 2.79, 6.276], [10.617, 6.078, 6.135], [4.415, 6.759, 3.875], [8.698, 6.088, 1.501], [5.218, 1.316, 9.412]]}}, "notes_on_the_results": {"known_limit": "Over the 6 cells of amorphous Si₅₆Al₂₄B₂₀ oxynitride with 49% N, 9 of the 49 B atoms have only two neighbours. The learned potential's fast quench often leaves such atoms, so boron's coordination here, and the properties that depend on it, needn't be a real glass's."}, "run_times": ["melt and quench on the learned potential PET-MAD-S 1.6, 6 runs (97 to 102 atoms): 2,800 to 5,956 s each on 4 vCPUs (AMD EPYC, Intel Xeon).", "r²SCAN+rVV10 relaxation in VASP, 6 runs (97 to 102 atoms): 196 to 438 s each on 16 vCPUs (AMD EPYC, Intel Xeon).", "r²SCAN response to a field in VASP, 4 runs (97 to 102 atoms): 472 to 1,230 s each on 16 vCPUs (AMD EPYC, Intel Xeon).", "r²SCAN+rVV10 force constants in VASP, 4 runs (97 to 102 atoms): 424 to 657 s each on 16 vCPUs (AMD EPYC).", "r²SCAN+rVV10 elastic constants in VASP, 6 runs (97 to 102 atoms): 547 to 957 s each on 16 vCPUs (AMD EPYC, Intel Xeon).", "HSE06 levels in VASP, 4 runs (97 to 102 atoms): 112 to 125 s each on 16 vCPUs (AMD EPYC).", "r²SCAN optical spectrum in VASP, 4 runs (97 to 102 atoms): 329 to 767 s each on 16 vCPUs (AMD EPYC, Intel Xeon)."]}